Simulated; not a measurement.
{"formula": "Y6RuCu5", "space_group": "Cmmm", "property": "Bader charges", "method": {"name": "r²SCAN, with Bader's analysis of the density", "program": "our DFT code", "known_error": "In our tests on over 100 crystals, our DFT code's and VASP's mean charges of an element differed by 0.01 e in the median, and by about 0.3 e at most, in perchlorates, where our DFT code's match a calculation with all the electrons."}, "notes": ["Sites are numbered by element in the order of the structure's list, and are given only where an element's atoms differ by 0.05 e or more.", "A Bader charge is not an oxidation state: in a salt it's usually smaller, and in an alloy it also counts how the atoms share the space.", "Our own script averages the atoms' charges, and gives any maximum of the density on a bond between two like atoms of a non-metal or metalloid to those atoms.", "Electrons between the atoms, as in an electride, count as an atom's unless the density has a maximum there."], "values": {"mean_charges_e": {"Y": 1.51, "Ru": -2.08, "Cu": -1.4}, "charges_of_unlike_sites_e": {"Cu1": -1.32, "Cu2": -1.37, "Cu3": -1.46}, "mean_basin_volumes_Å3": {"Y": 16.3, "Ru": 29.0, "Cu": 24.0}}, "structure": {"cell": {"a": 4.886, "b": 14.67, "c": 6.89}, "sites": [["Y", "4k", 0, 0, 0.2449], ["Y", "8n", 0, 0.3355, 0.247], ["Ru", "2b", 0.5, 0, 0], ["Cu", "2c", 0.5, 0, 0.5], ["Cu", "4i", 0, 0.1648, 0], ["Cu", "4j", 0, 0.1652, 0.5]], "relaxed_in": "r²SCAN", "starting_structure": "a calculated one from the Alexandria database"}, "ground_state": {"method": "r²SCAN", "program": "our DFT code", "energy_above_hull_meV_per_atom": 18, "magnetic_order": "none"}, "run_times": {"this_property": ["Our DFT code, r²SCAN single point with Bader charges (12 atoms, 360 k-points): 18 s on 16 vCPUs (AMD EPYC)."]}}